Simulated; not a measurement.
{"formula": "Pb", "space_group": "Fm-3m", "property": "relaxed structure and ground state", "method": {"name": "LDA", "program": "dft", "in_general": "The crystal is relaxed with density functional theory in a plane-wave PAW code, using LDA, the local density approximation, with spin. DFT starts from a learned potential's guess (PET-MAD or PET-OMat) where that lies near the starting structure, and from the starting structure too where the guess goes far. A few collinear magnetic orders are tried wherever a moment survives, and the relaxation keeps the starting symmetry unless such an order lowers it. All this is at 0 K, for perfectly ordered crystals, without zero-point energy, spin–orbit coupling, a Hubbard U or long-range dispersion forces."}, "structure": {"cell": {"a": 4.882}, "sites": [["Pb", "4a", 0, 0, 0]], "relaxed_in": "LDA", "starting_structure": "a measured one from the Crystallography Open Database", "before_relaxation": {"space_group": "Fm-3m", "cell": {"a": 4.95}, "sites": [["Pb", "4a", 0, 0, 0]]}}, "values": {"volume_Å3_per_atom": 29.1, "density_g_per_cm3": 11.83, "formation_energy_eV_per_atom": 0.0, "band_gap_eV": 0.0, "magnetic_order": "none"}, "measured": ["Measured at an unlisted temperature: a = 4.950 Å (Bouad et al., Journal of Solid State Chemistry 173, 189, 2003; COD 1531228). The relaxed volume is 4.1% smaller."], "notes_on_the_results": {"notes": ["Relaxed Pb: space group Fm-3m, 1 atom in the primitive cell, 29.10 Å³ per atom, 11.83 g/cm³", "Neighbours: Pb has 12 Pb at 3.45 Å [cuboctahedron].", "Formation energy: 0.000 eV per atom, from fcc Pb (space group Fm-3m).", "Magnetism: no moments survive from a start with parallel spins.", "Band gap (LDA): none, so it is a metal. The density of states at the Fermi level, averaged over about 0.1 eV, is 0.48 per eV per atom."]}, "run_times": {"this_calculation": ["LDA single point (1 atom, 7×7×7 k-mesh, spin-polarised): 2 s on 4 vCPUs (AMD EPYC).", "LDA relaxation, 2 runs (1 atom): 3 s (14×14×14 k-mesh, 5 steps) and 5 s (19×19×19 k-mesh, 4 steps) on 4 vCPUs (AMD EPYC).", "LDA single point with band energies (1 atom, 12×12×12 k-mesh, bands at 232 k-points): 1 s on 4 vCPUs (AMD EPYC).", "Together these used 44 vCPU-seconds."]}}